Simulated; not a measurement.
{"formula": "Na2GeTeS4", "space_group": "I-4", "property": "refractive index and optical absorption", "method": {"name": "r²SCAN by independent particles, moved to HSE06's gap, without excitons, local fields, phonons or spin–orbit coupling", "program": "dft", "known_error": "In our tests on 54 crystals with direct gaps over 1.2 eV, it missed the refractive index measured below the gap by 3% on average, while Abbe numbers were about a quarter too high, and absorption near the edge was often only half the measured."}, "notes": ["Local fields, which are strong in a molecule or a molecular ion, would lower the index most along its bonds, and can halve the birefringence. If p, d or f levels of Te form a band edge, spin–orbit coupling mixes them, which can brighten a weak or forbidden transition, though not one that parity forbids, and can shrink the spread between polarisations.", "The onsets share the error of HSE06's gap. In our tests on 150 semiconductors to which it gave 1 to 4 eV, HSE06 missed the measured gap by 0.3 eV on average, and was up to about 1 eV too narrow in ionic ones.", "Coordinates of k are in the reciprocal axes of the conventional cell.", "The remaining notes are on the crystal's structure and ground state.", "The gap in r²SCAN is typically 20 to 30% too narrow, by our tests."], "caution": "Some of these results are doubtful; see the notes after them.", "structure": {"cell": {"a": 7.387, "c": 6.871}, "sites": [["Na", "2a", 0, 0, 0], ["Na", "2c", 0, 0.5, 0.25], ["Ge", "2b", 0, 0, 0.5], ["Te", "2d", 0, 0.5, 0.75], ["S", "8g", 0.1663, 0.1754, 0.6965]], "relaxed_in": "r²SCAN", "starting_structure": "a calculated one from the Alexandria database"}, "values": {"refractive_index_at_long_wavelengths": 2.56, "electronic_permittivity": 6.56, "refractive_index_at_589_nm": 2.83, "refractive_index_at_589_nm_by_polarisation": {"across c": 3.07, "along c": 2.29}, "birefringence_at_long_wavelengths": 0.562, "birefringence_at_589_nm": 0.774, "abbe_number": null, "onset_of_direct_absorption_at_1_per_μm_eV": 2.72, "onset_above_band_gap_eV": 0.06, "onset_of_direct_absorption_at_10_per_μm_eV": 2.84, "direct_absorption_at_589_nm_per_μm": 0, "efficiency_of_an_ideal_solar_cell_0.5_μm_thick_by_direct_absorption_percent": 8.1}, "ground_state": {"method": "r²SCAN", "program": "dft", "energy_above_hull_meV_per_atom": 65, "magnetic_order": "none"}, "notes_on_the_results": {"notes": ["Every transition is moved up by 0.63 eV, which makes the least direct gap 2.72 eV, as in HSE06. The band gap in HSE06 is 2.66 eV, and without phonons nothing is absorbed between the two.", "The transition across r²SCAN's least direct gap, at a point near k = (0.5, 0.5, 0.29), is weak: its Kane energy 2|p|²/m is 0.33 eV, as a mean over polarisations (0.49 across c and 0.00 along c). The first transition at that point whose mean Kane energy is 1 eV or more lies 0.62 eV higher.", "Some polarisation reaches 1 per μm at 2.72 eV, and at 2.80 eV all of them do, a spread of 0.08 eV. By axis, it is first reached at 2.72 eV across c and 2.80 eV along c.", "Up to 10 eV, the mean ε₂, smoothed by 0.1 eV, has 5 peaks, of which the lowest in energy and the most prominent are 14 at 3.8 eV, 9.6 at 4.6 eV, 5.1 at 5.6 eV and 7.1 at 7.0 eV.", "The mean index rises by 0.3135 from 656 to 486 nm, for an Abbe number of 5.9, which doesn't count, since the crystal absorbs at or near those wavelengths.", "Sunlight (AM1.5G) offers 4.4 mA/cm² above the band gap of 2.66 eV, of which a film 500 nm thick on a mirror, with no reflection at its front, absorbs 3.8 by direct transitions. With only the radiative loss of a perfect absorber with that gap, a film's efficiency would be 8.1%.", "Spin–orbit coupling, which is left out, narrows the least direct gap by 0.08 eV, and may move the onsets by as much."]}, "run_times": {"this_property": ["HSE06 single point with band energies (8 atoms, 45 k-points, bands at 9 k-points): 8 s on 16 vCPUs (AMD EPYC).", "r²SCAN single point with independent-particle optics (8 atoms, 96 k-points, 48-point k-mesh for the optics, 72 bands, k·p interpolation between the k-points): 44 s on 4 vCPUs (Intel Xeon).", "r²SCAN single point with independent-particle optics (8 atoms, 96 k-points, 1 k-point for the optics, 15 empty bands): 21 s on 4 vCPUs (Intel Xeon).", "Together these used 6.5 vCPU-minutes."]}}